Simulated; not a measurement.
{"subject": "Diffusion of Cl along the (11-23)[1-100] symmetric tilt boundary of Ru (hcp)", "series": ["Solutes and the host's own atoms diffusing along the (11-23)[1-100] symmetric tilt boundary of Ru (hcp), in which the moving element changes", "Diffusion of Cl along grain boundaries of Ru (hcp), in which the boundary changes", "Diffusion of Cl along the (11-23)[1-100] symmetric tilt boundary of metals, in which the host changes"], "method": "Plane-wave PAW r²SCAN, at a cutoff of 450 eV, with no spin–orbit coupling, zero-point energy, tunnelling or entropy. The periodic cell has 156 sites and one defect, 9.2 Å from its images. Its size is fixed, as are the atoms at its second boundary, 13.0 Å away. The perfect crystal's cell has 96 sites, and meshes that are about as dense. A learned potential proposed the defect's forms and the hops between them, some of several atoms at once, within about 4.5 Å of the boundary. An optimiser of ours then relaxed on r²SCAN's forces the forms that might be lowest, and the forms and saddles of the lowest routes, aiming at 0.03 eV/Å, on 4 k-points and with a Gaussian smearing of 0.25 eV. Those runs had no spin. It passed by those of the host's hops that the potential, corrected by the case's DFT results, put about 0.3 eV or more under their route's top. For some lesser hop it found only a path that stays under the route's top, and no saddle. Hops in which atoms pass from site to site in a ring round the cell were left out. Each relaxed hop was traced from end to end, in steps that move no atom by more than about 1 Å, so a short one may have no points but its ends and its top. No frequencies were calculated. Each energy is a single point on 25 k-points, with a search for lower electronic states, extrapolated from a smearing of 0.15 eV. There the program solves a few k-points and interpolates to the rest, and the search's trials take a coarser mesh. The other methods are such single points on r²SCAN's deciding structures, on 25 k-points, scaled to their own volume of Ru: PBEsol (390 eV, lengths × 0.9954) and RPBE (390 eV, lengths × 1.0116). Lengths, charges and moments are r²SCAN's. A route is a chain of hops that carries Cl on without end, at least partly along the named direction, and its migration barrier is its highest point over that defect's lowest form. A guest and its vacancy or extra atom travel together, within about half the cell's width, so routes on which they part are left out. Each activation energy counts from the lowest state in its own cell, so where the boundary binds the mover it can have a higher one than the crystal and still carry more. An activation energy adds the cost of forming that defect from the lowest state of Cl in the same cell, with the host's atoms taken from or given to the perfect crystal.", "known_errors": "In random cases without a gap, a second search, twice as hard and on another potential, changed the easiest direction's value by 0.03 eV on average (2% of the mean value), and by over 0.1 eV in 4 of 32, and the other direction's by 0.02 eV on average (1% of the mean value), and by over 0.1 eV in 3 of 32. In tests, mostly of metals' grain boundaries, a new search in a cell of about twice the area changed the easiest direction's value by 0.15 eV on average (8% of the mean value), and by over 0.1 eV in 7 of 12, and the other direction's by 0.13 eV on average (6% of the mean value), and by over 0.1 eV in 3 of 11. One ordered boundary or interface at 0 K isn't a real one, which is more disordered and has many routes.", "lab_check": "This sort missed its lab check, of activation energies in metals. Differences between guests in one metal were off by 0.41 eV, or 148% of their measured size. Differences between metals' self-diffusion were off by 0.50 eV, or 54% of their measured size. Most guests' measurements are of the triple product, which includes segregation, and were compared with the route's top over the guest in the perfect crystal. The median of three of our higher-energy boundaries stood for a polycrystal. Each was taken in its easiest direction, though a real polycrystal needs the harder ones too.", "clean_boundary": {"method": "r²SCAN", "crystal": "hcp", "disorientation_deg": 87.18, "energy_J_m2": 1.886, "excess_volume_A": 0.29, "work_of_separation_J_m2": 5.13, "roomiest_hole_radius_A": 2.09, "roomiest_hole_radius_in_the_bulk_A": 1.89, "repeat_in_coincidence_cells": 1, "found_by": "A search of 1,621 trials on interatomic potentials, ranked by the learned PET-MAD, varied the grains' slide, the boundary's number of atoms and its repeat, at the crystal's composition. r²SCAN relaxed the lowest candidates, and this is the lowest of those that ended soundly, or the simplest that ties with it."}, "in_the_perfect_crystal": [{"defect": "Cl on a site", "searched": {"PET-MAD": {"starts": 5, "forms": 1}, "r²SCAN": {"forms": 1}}, "forms": [{"form": "A", "Cl": {"neighbours_A": {"Ru": [2.31, 2.31, 2.31]}, "next_atom_beyond_those_A": 2.82, "Voronoi_volume_A3": 14.2, "from_the_nearest_Ru_site_A": 0.53, "Bader_charge_e": -0.48}, "over_the_lowest_form_eV": {"r²SCAN": 0.0}}], "lowest_form_over_the_lowest_state_of_Cl_here_eV": {"r²SCAN": 0.0, "PBEsol": 0.0, "RPBE": 0.0}}, {"defect": "Cl in place of Ru, with one Ru vacancy", "searched": {"PET-MAD": {"starts": 40, "forms": 15, "paths": 61}, "r²SCAN": {"forms": 2, "paths": 2, "further_tops_looked_at": 4}}, "forms": [{"form": "A", "Cl": {"neighbours_A": {"Ru": [2.37, 2.37, 2.37, 2.37]}, "next_atom_beyond_those_A": 3.05, "Voronoi_volume_A3": 17.1, "from_the_nearest_Ru_site_A": 1.31, "Bader_charge_e": -0.52}, "emptiest_Ru_site_before_it_was_emptied": {"neighbours_A": {"Ru": [2.64, 2.64, 2.64, 2.64, 2.64, 2.64, 2.7, 2.7, 2.7, 2.7, 2.7, 2.7]}, "next_atom_beyond_those_A": 3.78, "Voronoi_volume_A3": 13.5}, "nearest_atom_to_that_site_now_A": 1.33, "Cl_to_that_A": 1.33, "over_the_lowest_form_eV": {"r²SCAN": 0.0}}, {"form": "B", "Cl": {"neighbours_A": {"Ru": [2.34, 2.34, 2.34, 2.51, 2.96, 2.96, 2.97, 2.97]}, "next_atom_beyond_those_A": 3.54, "Voronoi_volume_A3": 16.9, "from_the_nearest_Ru_site_A": 1.35, "Bader_charge_e": -0.53}, "emptiest_Ru_site_before_it_was_emptied": {"neighbours_A": {"Ru": [2.64, 2.64, 2.64, 2.64, 2.64, 2.64, 2.7, 2.7, 2.7, 2.7, 2.7, 2.7]}, "next_atom_beyond_those_A": 3.78, "Voronoi_volume_A3": 13.5}, "nearest_atom_to_that_site_now_A": 1.35, "Cl_to_that_A": 1.35, "over_the_lowest_form_eV": {"r²SCAN": 0.09}}], "lowest_form_over_the_lowest_state_of_Cl_here_eV": {"r²SCAN": 1.2, "PBEsol": 1.57, "RPBE": 1.21}, "main_hops": [{"hop": 1, "between_forms": ["B", "B"], "atoms_that_move_A": [["Ru", 2.81], ["Cl", 1.24]], "Cl_at_the_top": {"neighbours_A": {"Ru": [2.3, 2.39, 2.39, 2.4, 2.4, 2.79, 2.81, 2.9, 2.9, 2.9, 2.9]}, "next_atom_beyond_those_A": 3.6, "Voronoi_volume_A3": 12.8, "Bader_charge_e": -0.57}, "top_over_its_two_ends_eV": {"r²SCAN": [2.84, 2.84]}, "top_over_the_lowest_form_eV": {"r²SCAN": 2.93}}, {"hop": 2, "between_forms": ["A", "B"], "atoms_that_move_A": [["Ru", 2.73], ["Cl", 1.34]], "Cl_at_the_top": {"neighbours_A": {"Ru": [2.33, 2.4, 2.42, 2.44, 2.46]}, "next_atom_beyond_those_A": 2.76, "Voronoi_volume_A3": 13.5, "Bader_charge_e": -0.55}, "top_over_its_two_ends_eV": {"r²SCAN": [2.97, 2.88]}, "top_over_the_lowest_form_eV": {"r²SCAN": 2.97}}], "lowest_route_in_any_direction": {"hops_in_a_repeat": 3, "repeat_A": 2.7, "highest_hop": 2, "migration_barrier_eV": {"r²SCAN": 2.97, "PBEsol": 2.86, "RPBE": 2.73}}}, {"defect": "Cl as an interstitial, or on a site beside an interstitial Ru atom", "searched": {"PET-MAD": {"starts": 57, "forms": 6, "paths": 45}, "r²SCAN": {"forms": 2, "paths": 1}}, "forms": [{"form": "A", "Cl": {"neighbours_A": {"Ru": [2.11, 2.11, 2.11, 2.18, 2.18, 2.18]}, "next_atom_beyond_those_A": 3.3, "Voronoi_volume_A3": 9.9, "from_the_nearest_Ru_site_A": 1.81, "Bader_charge_e": -0.65}, "over_the_lowest_form_eV": {"r²SCAN": 0.0}}, {"form": "B", "Cl": {"neighbours_A": {"Ru": [2.04, 2.06, 2.06, 2.06]}, "next_atom_beyond_those_A": 2.77, "Voronoi_volume_A3": 11.5, "from_the_nearest_Ru_site_A": 1.51, "Bader_charge_e": -0.51}, "over_the_lowest_form_eV": {"r²SCAN": 0.1}}], "lowest_form_over_the_lowest_state_of_Cl_here_eV": {"r²SCAN": 3.12, "PBEsol": 3.12, "RPBE": 3.0}, "main_hops": [{"hop": 1, "between_forms": ["A", "B"], "atoms_that_move_A": [["Cl", 1.67]], "Cl_at_the_top": {"neighbours_A": {"Ru": [2.03, 2.03, 2.03]}, "next_atom_beyond_those_A": 2.45, "Voronoi_volume_A3": 10.7, "Bader_charge_e": -0.61}, "top_over_its_two_ends_eV": {"r²SCAN": [0.89, 0.79]}, "top_over_the_lowest_form_eV": {"r²SCAN": 0.89}}], "lowest_route_in_any_direction": {"hops_in_a_repeat": 2, "repeat_A": 2.7, "highest_hop": 1, "migration_barrier_eV": {"r²SCAN": 0.89, "PBEsol": 0.96, "RPBE": 0.82}}}], "at_the_boundary": [{"defect": "Cl on a site", "searched": {"PET-MAD": {"starts": 25, "forms": 9}, "r²SCAN": {"forms": 1}}, "forms": [{"form": "A", "Cl": {"height_A": 0.44, "neighbours_A": {"Ru": [2.29, 2.34, 2.37, 2.41]}, "next_atom_beyond_those_A": 2.91, "Voronoi_volume_A3": 15.5, "from_the_nearest_Ru_site_A": 0.6, "Bader_charge_e": -0.52}, "over_the_lowest_form_eV": {"r²SCAN": 0.0}}], "lowest_form_over_the_lowest_state_of_Cl_here_eV": {"r²SCAN": 0.0, "PBEsol": 0.0, "RPBE": 0.0}}, {"defect": "Cl in place of Ru, with one Ru vacancy", "searched": {"PET-MAD": {"starts": 292, "forms": 266, "paths": 1284}, "r²SCAN": {"forms": 17, "paths": 13, "further_tops_looked_at": 28}}, "forms": [{"form": "A", "Cl": {"height_A": 0.0, "neighbours_A": {"Ru": [2.3, 2.3, 2.44, 2.44]}, "next_atom_beyond_those_A": 3.2, "Voronoi_volume_A3": 18.1, "from_the_nearest_Ru_site_A": 1.35, "Bader_charge_e": -0.52}, "emptiest_Ru_site_before_it_was_emptied": {"height_A": 0.58, "neighbours_A": {"Ru": [2.49, 2.52, 2.54, 2.63, 2.68, 2.68, 2.74, 2.74, 2.78, 2.94, 3.2, 3.23]}, "next_atom_beyond_those_A": 3.66, "Voronoi_volume_A3": 14.6}, "nearest_atom_to_that_site_now_A": 1.37, "Cl_to_that_A": 1.37, "over_the_lowest_form_eV": {"r²SCAN": 0.0}}, {"form": "B", "Cl": {"height_A": 0.34, "neighbours_A": {"Ru": [2.36, 2.36, 2.38, 2.54]}, "next_atom_beyond_those_A": 2.94, "Voronoi_volume_A3": 17.9, "from_the_nearest_Ru_site_A": 0.92, "Bader_charge_e": -0.53}, "emptiest_Ru_site_before_it_was_emptied": {"height_A": 0.58, "neighbours_A": {"Ru": [2.49, 2.52, 2.54, 2.63, 2.68, 2.68, 2.74, 2.74, 2.78, 2.94, 3.2, 3.23]}, "next_atom_beyond_those_A": 3.66, "Voronoi_volume_A3": 14.6}, "nearest_atom_to_that_site_now_A": 1.89, "Cl_to_that_A": 1.89, "over_the_lowest_form_eV": {"r²SCAN": 0.99}}, {"form": "C", "Cl": {"height_A": 0.75, "neighbours_A": {"Ru": [2.36, 2.36, 2.39]}, "next_atom_beyond_those_A": 2.94, "Voronoi_volume_A3": 19.1, "from_the_nearest_Ru_site_A": 1.09, "Bader_charge_e": -0.51}, "emptiest_Ru_site_before_it_was_emptied": {"height_A": 1.69, "neighbours_A": {"Ru": [2.49, 2.6, 2.63, 2.63, 2.63, 2.64, 2.66, 2.67, 2.67, 2.68, 2.94]}, "next_atom_beyond_those_A": 3.7, "Voronoi_volume_A3": 13.8}, "nearest_atom_to_that_site_now_A": 1.56, "Cl_to_that_A": 1.56, "over_the_lowest_form_eV": {"r²SCAN": 1.04}}], "lowest_form_over_the_lowest_state_of_Cl_here_eV": {"r²SCAN": 0.2, "PBEsol": 0.46, "RPBE": 0.22}, "main_hops": [{"hop": 1, "between_forms": ["C", "one that isn't listed"], "atoms_that_move_A": [["Ru", 1.52], ["Ru", 1.41], ["Cl", 0.92]], "Cl_at_the_top": {"height_A": 0.45, "neighbours_A": {"Ru": [2.32, 2.32, 2.42, 2.46, 2.51]}, "next_atom_beyond_those_A": 3.03, "Voronoi_volume_A3": 15.8, "Bader_charge_e": -0.55}, "top_over_the_lowest_form_eV": {"r²SCAN": 2.49}}, {"hop": 2, "between_forms": ["one that isn't listed", "one that isn't listed"], "atoms_that_move_A": [["Ru", 2.23], ["Cl", 1.7]], "Cl_at_the_top": {"height_A": 0.42, "neighbours_A": {"Ru": [2.31, 2.34, 2.39, 2.45]}, "next_atom_beyond_those_A": 2.76, "Voronoi_volume_A3": 15.6, "Bader_charge_e": -0.53}, "top_over_the_lowest_form_eV": {"r²SCAN": 2.51}}, {"hop": 3, "between_forms": ["B", "C"], "atoms_that_move_A": [["Ru", 2.46], ["Cl", 1.11]], "Cl_at_the_top": {"height_A": 0.32, "neighbours_A": {"Ru": [2.33, 2.37, 2.4]}, "next_atom_beyond_those_A": 2.78, "Voronoi_volume_A3": 17.5, "Bader_charge_e": -0.53}, "top_over_its_two_ends_eV": {"r²SCAN": [1.52, 1.47]}, "top_over_the_lowest_form_eV": {"r²SCAN": 2.51}}], "lowest_route_along_[1-100]": {"hops_in_a_repeat": 13, "repeat_A": {"[1-100]": 2.34, "[11-2-2]": 5.88}, "highest_hop": 3, "migration_barrier_eV": {"r²SCAN": 2.51, "PBEsol": 2.58, "RPBE": 2.28}}, "lowest_route_along_[11-2-2]": {"hops_in_a_repeat": 13, "repeat_A": {"[1-100]": 2.34, "[11-2-2]": 5.88}, "highest_hop": 3, "migration_barrier_eV": {"r²SCAN": 2.51, "PBEsol": 2.58, "RPBE": 2.28}}}, {"defect": "Cl as an interstitial, or on a site beside an interstitial Ru atom", "searched": {"PET-MAD": {"starts": 167, "forms": 58, "paths": 612}, "r²SCAN": {"forms": 8, "paths": 8, "further_tops_looked_at": 27}}, "forms": [{"form": "A", "Cl": {"height_A": 0.56, "neighbours_A": {"Ru": [2.25, 2.28, 2.28, 2.28, 2.33, 2.44]}, "next_atom_beyond_those_A": 2.94, "Voronoi_volume_A3": 12.2, "from_the_nearest_Ru_site_A": 1.47, "Bader_charge_e": -0.6}, "host_atoms_well_off_their_sites": 1, "over_the_lowest_form_eV": {"r²SCAN": 0.0}}, {"form": "B", "Cl": {"height_A": 0.01, "neighbours_A": {"Ru": [2.24, 2.24, 2.25, 2.26, 2.28]}, "next_atom_beyond_those_A": 2.82, "Voronoi_volume_A3": 12.0, "from_the_nearest_Ru_site_A": 1.89, "Bader_charge_e": -0.6}, "over_the_lowest_form_eV": {"r²SCAN": 0.16}}, {"form": "C", "Cl": {"height_A": 0.0, "neighbours_A": {"Ru": [2.23, 2.24, 2.29, 2.29, 2.31, 2.32]}, "next_atom_beyond_those_A": 2.72, "Voronoi_volume_A3": 11.1, "from_the_nearest_Ru_site_A": 2.05, "Bader_charge_e": -0.66}, "over_the_lowest_form_eV": {"r²SCAN": 0.88}}, {"form": "D", "Cl": {"height_A": 1.07, "neighbours_A": {"Ru": [2.22, 2.25, 2.26, 2.28, 2.28, 2.29]}, "next_atom_beyond_those_A": 2.85, "Voronoi_volume_A3": 12.0, "from_the_nearest_Ru_site_A": 1.69, "Bader_charge_e": -0.63}, "host_atoms_well_off_their_sites": 1, "over_the_lowest_form_eV": {"r²SCAN": 1.34}}], "lowest_form_over_the_lowest_state_of_Cl_here_eV": {"r²SCAN": 0.94, "PBEsol": 0.74, "RPBE": 0.9}, "main_hops": [{"hop": 1, "between_forms": ["A", "C"], "atoms_that_move_A": [["Ru", 1.1], ["Cl", 1.06]], "Cl_at_the_top": {"height_A": 0.0, "neighbours_A": {"Ru": [2.23, 2.24, 2.29, 2.29, 2.31, 2.32]}, "next_atom_beyond_those_A": 2.72, "Voronoi_volume_A3": 11.1, "Bader_charge_e": -0.66}, "top": "Its higher end, as no barrier was found between the two.", "top_over_its_two_ends_eV": {"r²SCAN": [0.88, 0.0]}, "top_over_the_lowest_form_eV": {"r²SCAN": 0.88}}, {"hop": 2, "between_forms": ["D", "B"], "atoms_that_move_A": [["Cl", 2.22], ["Ru", 1.18]], "Cl_at_the_top": {"height_A": 0.76, "neighbours_A": {"Ru": [2.12, 2.16, 2.2, 2.27]}, "next_atom_beyond_those_A": 2.57, "Voronoi_volume_A3": 11.7, "Bader_charge_e": -0.63}, "top_over_its_two_ends_eV": {"r²SCAN": [0.2, 1.37]}, "top_over_the_lowest_form_eV": {"r²SCAN": 1.53}}], "lowest_route_along_[1-100]": {"hops_in_a_repeat": 5, "repeat_A": {"[1-100]": 4.68, "[11-2-2]": 0.0}, "highest_hop": 1, "migration_barrier_eV": {"r²SCAN": 0.88, "PBEsol": 0.82, "RPBE": 0.8}}, "lowest_route_along_[11-2-2]": {"hops_in_a_repeat": 5, "repeat_A": {"[1-100]": 2.34, "[11-2-2]": 5.88}, "highest_hop": 2, "migration_barrier_eV": {"r²SCAN": 1.53, "PBEsol": 1.55, "RPBE": 1.4}}}], "result": {"in the perfect crystal": {"carried_in_r²SCAN_by": "Cl as an interstitial, or on a site beside an interstitial Ru atom", "activation_energy_eV": {"r²SCAN": 4.01, "PBEsol": 4.08, "RPBE": 3.82}}, "along [1-100]": {"carried_in_r²SCAN_by": "Cl as an interstitial, or on a site beside an interstitial Ru atom", "activation_energy_eV": {"r²SCAN": 1.82, "PBEsol": 1.56, "RPBE": 1.7}}, "along [11-2-2]": {"carried_in_r²SCAN_by": "Cl as an interstitial, or on a site beside an interstitial Ru atom", "activation_energy_eV": {"r²SCAN": 2.47, "PBEsol": 2.3, "RPBE": 2.3}}, "segregation_energy_eV_negative_if_bound": {"r²SCAN": -2.2, "PBEsol": -2.11, "RPBE": -1.99}, "easiest_top_over_the_lowest_state_in_the_perfect_crystal_eV": {"r²SCAN": -0.38, "PBEsol": -0.55, "RPBE": -0.29}, "easiest_direction_less_the_perfect_crystal_eV": {"r²SCAN": -2.19, "PBEsol": -2.52, "RPBE": -2.12}, "agreement": "The methods agree on the sign. In r²SCAN, PBEsol and RPBE the activation energy is lower along the boundary. They span 0.40 eV, or 16% of the largest.", "with_the_segregation_energy_counted": {"about": "That difference plus the segregation energy is the change in the activation energy of the flux of Cl, while it's dilute and in equilibrium with the perfect crystal. A strongly bound one soon fills its sites, and then gains less.", "easiest_direction_less_the_perfect_crystal_eV": {"r²SCAN": -4.39, "PBEsol": -4.63, "RPBE": -4.11}, "agreement": "The methods agree on the sign. In r²SCAN, PBEsol and RPBE that flux has a lower activation energy along the boundary. They span 0.52 eV, or 11% of the largest."}, "log10_rates": {"about": "The common logarithm of (kT/h) exp(−E/kT), per second, with that activation energy as E. The prefactor is assumed, and entropies and correlation are left out, so it may be off by a few powers of ten.", "at_100_C": {"easiest direction": {"r²SCAN": -11.7, "PBEsol": -8.2, "RPBE": -10.1, "spread": 3.5}, "perfect crystal": {"r²SCAN": -41.3, "PBEsol": -42.2, "RPBE": -38.7, "spread": 3.5}}, "at_400_C": {"easiest direction": {"r²SCAN": -0.5, "PBEsol": 1.5, "RPBE": 0.4, "spread": 2.0}, "perfect crystal": {"r²SCAN": -16.9, "PBEsol": -17.4, "RPBE": -15.5, "spread": 1.9}}}}, "structures": {"of": "Cl as an interstitial, or on a site beside an interstitial Ru atom, at the boundary, relaxed in r²SCAN", "cell_A": [[7.0255, -5.8839, 0.0], [7.0255, 5.8839, 0.0], [0.0, 0.0, 26.038]], "boundary_at_z_A": 13.02, "symbols": "Ru Ru Ru Ru Ru Ru Ru Ru Ru Ru Ru Ru Ru Ru Ru Ru Ru Ru Ru Ru Ru Ru Ru Ru Ru Ru Ru Ru Ru Ru Ru Ru Ru Ru Ru Ru Ru Ru Ru Ru Ru Ru Ru Ru Ru Ru Ru Ru Ru Ru Ru Ru Ru Ru Ru Ru Ru Ru Ru Ru Ru Ru Ru Ru Ru Ru Ru Ru Ru Ru Ru Ru Ru Ru Ru Ru Ru Ru Ru Ru Ru Ru Ru Ru Ru Ru Ru Ru Ru Ru Ru Ru Ru Ru Ru Ru Ru Ru Ru Ru Ru Ru Ru Ru Ru Ru Ru Ru Ru Ru Ru Ru Ru Ru Ru Ru Ru Ru Ru Ru Ru Ru Ru Ru Ru Ru Ru Ru Ru Ru Ru Ru Ru Ru Ru Ru Ru Ru Ru Ru Ru Ru Ru Ru Ru Ru Ru Ru Ru Ru Ru Ru Ru Ru Ru Ru Cl", "lowest_form_A": [[2.34, 2.72, 0.0], [1.21, 0.24, 0.58], [-0.11, 3.74, 1.21], [3.74, 1.25, 1.69], [0.95, 1.25, 24.35], [0.11, 3.74, 24.83], [3.48, 0.24, 25.46], [7.02, 2.72, 0.0], [5.89, 0.24, 0.58], [4.57, 3.74, 1.21], [8.42, 1.25, 1.69], [5.63, 1.25, 24.35], [4.79, 3.74, 24.83], [8.16, 0.24, 25.46], [11.71, 2.72, 0.0], [10.58, 0.24, 0.58], [9.26, 3.74, 1.21], [13.1, 1.25, 1.69], [10.31, 1.25, 24.35], [9.48, 3.74, 24.83], [12.84, 0.24, 25.46], [2.17, 4.59, 2.02], [1.37, 2.12, 2.55], [-0.18, 5.54, 3.07], [-0.96, 3.09, 3.58], [-0.16, 0.59, 4.06], [1.38, 3.99, 4.52], [2.16, 1.52, 5.01], [-0.96, 4.93, 5.51], [-0.17, 2.45, 5.99], [3.72, -0.03, 6.48], [2.17, 3.36, 6.97], [1.39, 0.89, 7.45], [-0.18, 4.31, 7.95], [3.72, 1.83, 8.44], [2.17, 5.22, 8.91], [1.38, 2.74, 9.38], [2.16, 0.27, 9.89], [-0.98, 3.72, 10.41], [-0.18, 1.23, 10.89], [1.39, 4.57, 11.28], [2.2, 2.02, 11.77], [-1.05, 5.55, 12.45], [1.36, 6.42, 13.14], [2.51, 2.1, 14.24], [-1.45, 4.64, 14.72], [0.15, 1.27, 15.11], [0.9, 3.74, 15.73], [2.53, 0.37, 16.14], [3.32, 2.83, 16.65], [2.51, 5.32, 17.12], [0.96, 1.91, 17.6], [0.17, 4.38, 18.11], [3.3, 0.95, 18.58], [2.52, 3.43, 19.07], [0.96, 0.02, 19.56], [0.17, 2.5, 20.05], [0.96, 4.97, 20.53], [2.52, 1.56, 21.03], [-1.38, 4.03, 21.52], [0.16, 0.63, 21.98], [0.97, 3.11, 22.46], [0.18, 5.56, 22.97], [3.31, 2.13, 23.49], [2.51, 4.6, 24.02], [6.86, 4.59, 2.02], [6.06, 2.12, 2.55], [4.51, 5.54, 3.07], [3.72, 3.09, 3.58], [4.52, 0.59, 4.06], [6.06, 3.99, 4.52], [6.84, 1.52, 5.01], [3.73, 4.93, 5.51], [4.51, 2.45, 5.99], [8.41, -0.03, 6.48], [6.85, 3.38, 6.96], [6.07, 0.89, 7.46], [4.5, 4.3, 7.95], [8.4, 1.82, 8.43], [6.86, 5.23, 8.9], [6.05, 2.75, 9.39], [6.84, 0.3, 9.89], [3.74, 3.67, 10.44], [4.53, 1.21, 10.98], [6.05, 4.62, 11.3], [6.87, 2.12, 11.78], [3.72, 5.56, 12.22], [4.76, 3.1, 13.05], [5.78, 5.6, 13.68], [7.09, 2.35, 14.27], [3.41, 4.73, 14.71], [4.84, 1.32, 15.08], [5.62, 3.83, 15.64], [7.2, 0.38, 16.07], [7.98, 2.84, 16.68], [7.2, 5.32, 17.13], [5.65, 1.9, 17.58], [4.86, 4.37, 18.1], [7.97, 0.96, 18.56], [7.19, 3.43, 19.08], [5.64, 0.03, 19.55], [4.85, 2.51, 20.04], [5.64, 4.98, 20.53], [7.21, 1.56, 21.03], [3.3, 4.03, 21.52], [4.85, 0.62, 21.97], [5.65, 3.11, 22.46], [4.86, 5.56, 22.97], [7.99, 2.13, 23.49], [7.2, 4.6, 24.02], [11.54, 4.59, 2.02], [10.74, 2.12, 2.55], [9.19, 5.54, 3.07], [8.4, 3.09, 3.58], [9.2, 0.59, 4.06], [10.75, 3.99, 4.52], [11.53, 1.52, 5.01], [8.41, 4.93, 5.51], [9.2, 2.45, 5.99], [13.09, -0.03, 6.48], [11.54, 3.37, 6.97], [10.75, 0.9, 7.45], [9.19, 4.3, 7.95], [13.1, 1.84, 8.42], [11.54, 5.25, 8.92], [10.75, 2.76, 9.37], [11.55, 0.28, 9.85], [8.41, 3.7, 10.42], [9.21, 1.21, 10.84], [10.72, 4.59, 11.34], [11.57, 2.12, 11.76], [8.24, 5.52, 12.35], [9.38, 3.07, 13.07], [10.49, 5.65, 13.61], [11.78, 2.15, 14.24], [8.03, 4.7, 14.72], [9.52, 1.38, 15.22], [10.34, 3.78, 15.62], [11.86, 0.4, 16.16], [12.68, 2.83, 16.64], [11.88, 5.31, 17.13], [10.32, 1.92, 17.64], [9.55, 4.37, 18.09], [12.66, 0.96, 18.59], [11.89, 3.44, 19.07], [10.33, 0.03, 19.56], [9.53, 2.5, 20.05], [10.32, 4.98, 20.54], [11.89, 1.56, 21.03], [7.98, 4.03, 21.52], [9.53, 0.62, 21.97], [10.33, 3.11, 22.46], [9.54, 5.56, 22.97], [12.68, 2.14, 23.49], [11.88, 4.6, 24.02], [-0.23, 2.92, 12.88], [1.5, 4.22, 13.58]], "top_of_the_easiest_route_A": [[2.34, 2.72, 0.0], [1.21, 0.24, 0.58], [-0.11, 3.74, 1.21], [3.74, 1.25, 1.69], [0.95, 1.25, 24.35], [0.11, 3.74, 24.83], [3.48, 0.24, 25.46], [7.02, 2.72, 0.0], [5.89, 0.24, 0.58], [4.57, 3.74, 1.21], [8.42, 1.25, 1.69], [5.63, 1.25, 24.35], [4.79, 3.74, 24.83], [8.16, 0.24, 25.46], [11.71, 2.72, 0.0], [10.58, 0.24, 0.58], [9.26, 3.74, 1.21], [13.1, 1.25, 1.69], [10.31, 1.25, 24.35], [9.48, 3.74, 24.83], [12.84, 0.24, 25.46], [2.17, 4.59, 2.02], [1.37, 2.12, 2.55], [-0.18, 5.56, 3.06], [-0.98, 3.1, 3.58], [-0.18, 0.61, 4.06], [1.37, 4.01, 4.52], [2.14, 1.54, 5.01], [-0.98, 4.96, 5.5], [-0.19, 2.48, 5.99], [3.7, -0.0, 6.48], [2.14, 3.4, 6.96], [1.36, 0.92, 7.45], [-0.22, 4.34, 7.93], [3.69, 1.87, 8.43], [2.14, 5.28, 8.87], [1.34, 2.8, 9.36], [2.12, 0.32, 9.89], [-1.01, 3.76, 10.4], [-0.22, 1.25, 10.91], [1.29, 4.68, 11.18], [2.06, 2.05, 11.75], [-1.17, 5.63, 12.4], [0.96, 5.61, 13.77], [2.62, 2.04, 14.29], [-1.33, 4.64, 14.73], [0.21, 1.27, 15.1], [0.99, 3.74, 15.68], [2.55, 0.31, 16.15], [3.34, 2.79, 16.68], [2.54, 5.27, 17.17], [0.99, 1.87, 17.6], [0.21, 4.34, 18.1], [3.32, 0.91, 18.59], [2.54, 3.4, 19.08], [0.99, -0.01, 19.56], [0.19, 2.47, 20.05], [0.97, 4.95, 20.54], [2.54, 1.54, 21.03], [-1.37, 4.01, 21.52], [0.18, 0.6, 21.98], [0.98, 3.1, 22.46], [0.19, 5.55, 22.97], [3.31, 2.12, 23.49], [2.52, 4.59, 24.02], [6.85, 4.59, 2.02], [6.05, 2.13, 2.55], [4.5, 5.55, 3.07], [3.71, 3.1, 3.58], [4.5, 0.61, 4.06], [6.05, 4.01, 4.52], [6.83, 1.54, 5.01], [3.71, 4.96, 5.5], [4.49, 2.48, 5.99], [8.38, 0.0, 6.47], [6.83, 3.4, 6.97], [6.04, 0.93, 7.46], [4.47, 4.34, 7.94], [8.38, 1.87, 8.44], [6.83, 5.27, 8.9], [6.01, 2.8, 9.4], [6.78, 0.37, 9.89], [3.69, 3.75, 10.36], [4.47, 1.28, 10.94], [6.01, 4.64, 11.31], [6.89, 2.14, 11.77], [3.72, 5.63, 12.28], [4.93, 3.11, 13.16], [5.85, 5.61, 13.66], [7.16, 2.17, 14.26], [3.39, 4.68, 14.86], [4.89, 1.25, 15.13], [5.69, 3.76, 15.64], [7.22, 0.32, 16.16], [8.02, 2.79, 16.65], [7.23, 5.28, 17.13], [5.67, 1.86, 17.61], [4.89, 4.34, 18.1], [8.0, 0.93, 18.6], [7.22, 3.4, 19.07], [5.67, -0.01, 19.56], [4.87, 2.48, 20.05], [5.66, 4.96, 20.54], [7.22, 1.54, 21.03], [3.32, 4.01, 21.52], [4.86, 0.6, 21.98], [5.66, 3.1, 22.46], [4.87, 5.55, 22.97], [8.0, 2.12, 23.49], [7.2, 4.59, 24.02], [11.54, 4.59, 2.02], [10.74, 2.13, 2.54], [9.18, 5.55, 3.07], [8.39, 3.1, 3.58], [9.19, 0.61, 4.06], [10.74, 4.01, 4.52], [11.51, 1.54, 5.01], [8.39, 4.95, 5.5], [9.17, 2.48, 5.99], [13.06, -0.0, 6.48], [11.51, 3.4, 6.97], [10.73, 0.94, 7.44], [9.16, 4.33, 7.94], [13.06, 1.87, 8.43], [11.5, 5.28, 8.91], [10.71, 2.79, 9.39], [11.51, 0.33, 9.88], [8.38, 3.74, 10.42], [9.17, 1.3, 10.92], [10.7, 4.65, 11.31], [11.57, 2.18, 11.77], [8.22, 5.57, 12.4], [9.36, 3.1, 13.02], [10.51, 5.57, 13.65], [11.84, 2.12, 14.26], [8.03, 4.64, 14.73], [9.56, 1.29, 15.11], [10.35, 3.74, 15.61], [11.95, 0.36, 16.16], [12.72, 2.79, 16.64], [11.9, 5.26, 17.14], [10.35, 1.86, 17.59], [9.57, 4.33, 18.1], [12.7, 0.92, 18.58], [11.91, 3.4, 19.07], [10.35, -0.0, 19.57], [9.56, 2.48, 20.05], [10.34, 4.95, 20.54], [11.91, 1.54, 21.03], [8.0, 4.01, 21.52], [9.54, 0.61, 21.98], [10.34, 3.1, 22.46], [9.55, 5.55, 22.97], [12.68, 2.12, 23.49], [11.88, 4.59, 24.02], [-0.26, 3.12, 12.87], [2.35, 3.96, 13.02]]}, "run_times": ["search for forms and paths on the learned potential PET-MAD, 31 runs (95 to 157 atoms): 2 to 1,582 s each on 8 vCPUs (AMD EPYC, Intel Xeon).", "search for forms and paths on the learned potential PET-MAD, 2 runs (155 to 157 atoms): 5,855 to 6,157 s each on 16 vCPUs (Intel Xeon).", "force constants on the learned potential PET-MAD, from which DFT's optimiser starts, 19 runs (155 to 157 atoms): 44 to 235 s each on 8 vCPUs (AMD EPYC, Intel Xeon).", "r²SCAN relaxations of forms, paths and saddles in the DFT code, 29 runs (155 to 157 atoms): 11 to 243 s each on one H100.", "r²SCAN single point, with a search for lower electronic states, in the DFT code, 14 runs (155 to 157 atoms): 45 to 67 s each on one H100.", "PBEsol stresses of the perfect crystal, for its lattice, in the DFT code (2 atoms): 13 s on 16 vCPUs (AMD EPYC).", "PBEsol single point, with a search for lower electronic states, in the DFT code, 8 runs (155 to 157 atoms): 27 to 36 s each on one H100.", "RPBE stresses of the perfect crystal, for its lattice, in the DFT code (2 atoms): 13 s on 16 vCPUs (AMD EPYC).", "RPBE single point, with a search for lower electronic states, in the DFT code, 8 runs (155 to 157 atoms): 28 to 33 s each on one H100.", "r²SCAN relaxations of forms, paths and saddles in the DFT code, 9 runs (95 to 97 atoms): 210 to 1,091 s each on 8 vCPUs (AMD EPYC 9755, Intel Xeon 6975P-C).", "r²SCAN single point, with a search for lower electronic states, in the DFT code, 9 runs (95 to 97 atoms): 676 to 1,368 s each on 8 vCPUs (AMD EPYC, AMD EPYC 9755, Intel Xeon).", "PBEsol single point, with a search for lower electronic states, in the DFT code, 7 runs (95 to 97 atoms): 264 to 459 s each on 8 vCPUs (AMD EPYC, AMD EPYC 9755).", "RPBE single point, with a search for lower electronic states, in the DFT code, 7 runs (95 to 97 atoms): 291 to 627 s each on 8 vCPUs (AMD EPYC, AMD EPYC 9755, Intel Xeon)."]}